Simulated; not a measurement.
{"formula": "CeNi5Sn", "space_group": "P6_3/mmc", "property": "a calculation that gave no result", "of": {"calculation": "the spins' linear response", "settings": {"transition": "Néel", "functional": "r2SCAN"}}, "method": {"name": "the spins' linear response, for the crystal as relaxed in r²SCAN", "program": "dft"}, "notes": ["The remaining notes are on the crystal's structure and ground state.", "r²SCAN leaves the 4f electron of trivalent Ce at the Fermi level, which can make an insulator a metal. A partly filled 4f shell has several states in r²SCAN, and a calculation can end in one that is up to 0.1 eV per atom above the lowest."], "caution": "The crystal's structure or ground state is in some doubt; see the notes after the results.", "structure": {"cell": {"a": 4.844, "c": 19.552}, "sites": [["Ce", "2a", 0, 0, 0], ["Ce", "2c", "1/3", "2/3", 0.25], ["Ni", "2b", 0, 0, 0.25], ["Ni", "2d", "1/3", "2/3", 0.75], ["Ni", "4f", "1/3", "2/3", 0.5431], ["Ni", "12k", 0.1663, 0.3326, 0.6462], ["Sn", "4f", "1/3", "2/3", 0.0878]], "relaxed_in": "r²SCAN", "starting_structure": "a measured one from the Crystallography Open Database"}, "ground_state": {"method": "r²SCAN", "program": "dft", "energy_above_hull_meV_per_atom": 0, "magnetic_order": "antiferromagnetic"}, "notes_on_the_results": {"notes": ["The calculation in r²SCAN gave no ordering temperature. The response couldn't be completed, as happens where a moment dies on the finer mesh or the state is unstable, so there are no values.", "The remaining notes are on the crystal's structure and ground state.", "DFT often gives a metal weak moments that the real one lacks, so this one's may not be real."]}, "run_times": {"this_calculation": ["r²SCAN single point (56 atoms, 24 k-points, spin-polarised, light settings): 44 s on 16 vCPUs (Intel Xeon).", "r²SCAN single point with exchange couplings, stopped by an error (56 atoms, 120 k-points, spin-polarised): 2.8 h on 32 vCPUs (Intel Xeon).", "Together these used 90 vCPU-hours."]}}